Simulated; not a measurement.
{"formula": "BaNbO2N", "space_group": "P4mm", "property": "second-order optical susceptibility", "method": {"name": "r²SCAN perturbation theory to third order, for the electrons at low frequency with the ions held", "program": "The DFT code, with our own scripts for the figures over directions", "known_error": "In our tests on 17 crystals with gaps over 1.5 eV in r²SCAN, a main entry was typically 15% from the one measured with infrared light and at worst 3 times it, in NaNO₂, and small entries were far rougher."}, "notes": ["The response has local fields but no excitons, and keeps r²SCAN's own gap, which is about 1.8 eV on its k-mesh, though a mesh can miss the band edges.", "d is half of χ⁽²⁾, in Voigt's notation with x, y and z along a, b and c. Symmetry, and Kleinman's at low frequency, gives the entries that aren't listed, and all change sign in the inverted crystal.", "A powder's d is Kurtz and Perry's root mean square over orientations, which ignores phase matching. The largest d is a size, without its sign.", "The remaining notes are on the crystal's structure and ground state.", "The gap in r²SCAN is typically 20 to 30% too narrow, by our tests."], "structure": {"cell": {"a": 4.051, "c": 4.468}, "sites": [["Ba", "1a", 0, 0, 0], ["Nb", "1b", 0.5, 0.5, 0.4876], ["O", "2c", 0.5, 0, 0.5597], ["N", "1b", 0.5, 0.5, 0.0855]], "relaxed_in": "r²SCAN", "starting_structure": "a calculated one from the Open Quantum Materials Database"}, "values": {"powder_d_pm_per_V": 17.5, "largest_d_with_pump_and_harmonic_polarised_alike_pm_per_V": 21.0, "light_polarised_for_that_d": "at θ = 45° from z, at any φ", "d_pm_per_V": {"d31": 15.2, "d33": 13.6}, "refractive_indices_for_light_polarised": {"across c": 2.302, "along c": 2.341}, "miller_ratio_pm_per_V": 0.212}, "ground_state": {"method": "r²SCAN", "program": "dft", "energy_above_hull_meV_per_atom": 25, "magnetic_order": "none"}, "notes_on_the_results": {"notes": ["Miller's ratio is the powder's d over the cube of the mean linear susceptibility. The run bounds its own numerical error at 0.01 pm/V in an entry of d.", "The remaining notes are on the crystal's structure and ground state.", "The crystal lies 25 meV per atom above another structure of this formula, one from our own calculations in space group Pmc2_1."]}, "run_times": {"this_property": ["r²SCAN DFPT Raman tensors and χ⁽²⁾ with their ground state (5 atoms, 180 k-points, 900-point k-mesh for the density and further k-points of its own for the field's response): 57 s on 16 vCPUs (Intel Xeon)."]}}